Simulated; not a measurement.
{"formula": "MoRu", "space_group": "C2/m", "property": "Mössbauer parameters", "of": {"nucleus": "99Ru"}, "method": {"name": "r²SCAN", "program": "dft", "known_error": "In our tests its isomer shifts missed 11 measured ones by 0.06 mm/s on average, of a range of 1.9."}, "notes": ["The parameters are for atoms at rest. Velocities are for the γ ray of 89.4 keV. The coupling is eQVzz, for the excited level's tabulated quadrupole moment Q of +231 mb (Stone, IAEA, INDC(NDS)-0833, 2021).", "The isomer shift is against Ru metal, from the density at the nucleus by a straight line that is fitted to the measured shifts of 11 sites. Four of those are complex ions, which we calculated in salts of our own choice. We haven't compared this nucleus's calculated couplings with measured ones.", "Where the asymmetry is near 1, the signs and Vzz's axis say little."], "structure": {"cell": {"a": 10.087, "b": 2.747, "c": 4.757, "beta": 117.86}, "sites": [["Mo", "4i", 0.1141, 0, 0.2798], ["Ru", "4i", 0.3686, 0, 0.2053]], "relaxed_in": "r²SCAN", "starting_structure": "a calculated one from the Alexandria database"}, "values": {"sites": {"Ru": {"isomer_shift_mm_per_s": 0.08, "quadrupole_coupling_mm_per_s": 0.17, "Vzz_1e21_V_per_m2": 2.19, "asymmetry": 0.88, "Vzz_axis": "towards a neighbouring Ru"}}}, "ground_state": {"method": "r²SCAN", "program": "dft", "energy_above_hull_meV_per_atom": 93, "magnetic_order": "none"}, "notes_on_the_results": {"notes": ["By Löwdin's projections, Ru's d orbitals hold 7.25 electrons, and dxy + dx²−y² − (dxz + dyz)/2 − dz² is +0.07, with z along the axis of Vzz. These counts move charge from anions to cations, so they compare only between sites with like neighbours, and to about 0.03 electron. A positive imbalance makes Vzz more positive, but uneven p orbitals, which aren't counted, often outweigh it."]}, "run_times": {"this_property": ["r²SCAN single point with electric field gradients, 2 runs (4 atoms): 32 s (7,680 k-points) and 68 s (18,432 k-points) on 16 vCPUs (Intel Xeon).", "r²SCAN single point (4 atoms, 3,645 k-points): 27 s on 16 vCPUs (Intel Xeon).", "Together these used 34 vCPU-minutes."]}}